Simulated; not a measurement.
{"formula": "W18O49", "space_group": "P2/m", "property": "relaxed structure and ground state", "method": {"name": "PBE", "program": "VASP 6.6.1", "in_general": "The crystal is relaxed with density functional theory in VASP, a plane-wave PAW code, using PBE, a GGA functional, with spin. DFT starts from a learned potential's guess (PET-MAD or PET-OMat) where that lies near the starting structure, and from the starting structure too where the guess goes far. A few collinear magnetic orders are tried wherever a moment survives, and the relaxation keeps the starting symmetry unless such an order lowers it. All this is at 0 K, for perfectly ordered crystals, without zero-point energy, spin–orbit coupling, a Hubbard U or long-range dispersion forces. VASP gives the energies, forces and stresses, and our own optimiser moves the atoms and the cell, with the stress corrected for the finite cutoff.", "caveats": ["This is the oxide that is also written WO₂.₇₂."]}, "values": {"volume_Å3_per_atom": 13.5, "density_g_per_cm3": 7.51, "formation_energy_eV_per_atom": -2.149, "band_gap_eV": 0.0, "magnetic_order": "none"}, "structure": {"cell": {"a": 14.178, "b": 3.815, "c": 17.868, "beta": 110.62}, "sites": [["W", "2m", 0.0242, 0, 0.7758], ["W", "2m", 0.0706, 0, 0.5724], ["W", "2m", 0.1242, 0, 0.0864], ["W", "2m", 0.2007, 0, 0.4133], ["W", "2m", 0.2457, 0, 0.7558], ["W", "2m", 0.2844, 0, 0.953], ["W", "2m", 0.3529, 0, 0.2784], ["W", "2m", 0.3678, 0, 0.6273], ["W", "2m", 0.4939, 0, 0.858], ["O", "1a", 0, 0, 0], ["O", "2m", 0.0363, 0, 0.15], ["O", "2m", 0.084, 0, 0.4632], ["O", "2m", 0.0918, 0, 0.3128], ["O", "2m", 0.0971, 0, 0.6936], ["O", "2m", 0.1748, 0, 0.8409], ["O", "2m", 0.2058, 0, 0.0153], ["O", "2m", 0.2352, 0, 0.1873], ["O", "2m", 0.2245, 0, 0.636], ["O", "2m", 0.2906, 0, 0.3574], ["O", "2m", 0.3042, 0, 0.5174], ["O", "2m", 0.3547, 0, 0.8686], ["O", "2m", 0.3816, 0, 0.7446], ["O", "2m", 0.4192, 0, 0.1948], ["O", "2m", 0.4116, 0, 0.036], ["O", "2m", 0.4958, 0, 0.3528], ["O", "2n", 0.0318, 0.5, 0.7771], ["O", "2n", 0.0728, 0.5, 0.5756], ["O", "2n", 0.1273, 0.5, 0.0865], ["O", "2n", 0.1973, 0.5, 0.4164], ["O", "2n", 0.2456, 0.5, 0.7568], ["O", "2n", 0.2844, 0.5, 0.9487], ["O", "2n", 0.3573, 0.5, 0.2806], ["O", "2n", 0.3651, 0.5, 0.6296], ["O", "2n", 0.487, 0.5, 0.8604]], "relaxed_in": "PBE", "starting_structure": "a calculated one from the Materials Project", "before_relaxation": {"space_group": "P2/m", "cell": {"a": 14.199, "b": 3.859, "c": 18.287, "beta": 109.71}, "sites": [["W", "2m", 0.0254, 0, 0.7766], ["W", "2m", 0.083, 0, 0.5834], ["W", "2m", 0.1252, 0, 0.0849], ["W", "2m", 0.1921, 0, 0.4176], ["W", "2m", 0.2537, 0, 0.7605], ["W", "2m", 0.2865, 0, 0.9506], ["W", "2m", 0.3449, 0, 0.2797], ["W", "2m", 0.3725, 0, 0.6277], ["W", "2m", 0.4998, 0, 0.8568], ["O", "1a", 0, 0, 0], ["O", "2m", 0.0289, 0, 0.146], ["O", "2m", 0.0738, 0, 0.4687], ["O", "2m", 0.0862, 0, 0.312], ["O", "2m", 0.105, 0, 0.6998], ["O", "2m", 0.1756, 0, 0.8413], ["O", "2m", 0.2067, 0, 0.0231], ["O", "2m", 0.2267, 0, 0.1898], ["O", "2m", 0.2336, 0, 0.6398], ["O", "2m", 0.2896, 0, 0.3589], ["O", "2m", 0.3081, 0, 0.5215], ["O", "2m", 0.3619, 0, 0.8711], ["O", "2m", 0.3891, 0, 0.7455], ["O", "2m", 0.4115, 0, 0.1961], ["O", "2m", 0.4145, 0, 0.0414], ["O", "2m", 0.4882, 0, 0.3512], ["O", "2n", 0.0338, 0.5, 0.7772], ["O", "2n", 0.0812, 0.5, 0.5835], ["O", "2n", 0.1251, 0.5, 0.0878], ["O", "2n", 0.1899, 0.5, 0.4208], ["O", "2n", 0.2527, 0.5, 0.7606], ["O", "2n", 0.2853, 0.5, 0.9495], ["O", "2n", 0.3498, 0.5, 0.2793], ["O", "2n", 0.3721, 0.5, 0.6322], ["O", "2n", 0.4906, 0.5, 0.8563]]}}, "measured": ["Measured at an unlisted temperature: a = 14.028 Å, b = 3.783 Å, c = 17.704 Å and β = 110.59° (Lamire et al., Revue de Chimie Minerale 24, 369, 1987; COD 1001678). The relaxed volume is 2.9% larger. In the measured cell, the relaxed fractional coordinates put every atom within 0.06 Å of its measured place."], "notes_on_the_results": {"notes": ["Relaxed W₁₈O₄₉: space group P2/m, 67 atoms in the primitive cell, 13.50 Å³ per atom, 7.51 g/cm³", "Neighbours: W1, W3, W4, W6, W7, W8 and W9 have 6 O at 1.80 to 2.14 Å [WO₆ octahedron, uneven bonds, angles 70 to 107°]. W2 has 6 O at 1.91 to 2.07 Å and 1 W at 2.66 Å [WO₆ octahedron, angles 70 to 99°]. W5 has 7 O at 1.91 to 2.10 Å [WO₇ pentagonal bipyramid]. O1, O2, O4, O7, O8, O10, O11, O15, O17, O18, O19, O20, O21, O22, O23, O24 and O25 have 2 W at 1.81 to 2.00 Å (158 to 180° apart). O3, O6, O9 and O12 have 3 W at 2.03 to 2.14 Å. O5 and O13 have 3 W at 2.01 to 2.09 Å. O14 has 2 W at 1.80 and 2.03 Å (166° apart). O16 has 2 W at 1.84 and 1.99 Å (152° apart).", "DFT ends in this structure both from the starting structure and from a learned potential's guess.", "Formation energy: −2.149 eV per atom, from bcc W (space group Im-3m) and O₂ molecules.", "Magnetism: no moments. No lower state came from starting with parallel or opposed spins. A doubled cell would be over our limit of 80 atoms, and so spins that are one cell apart couldn't be opposed, as in W–W pairs at 3.81 Å. Moments that survive only when those are opposed would have been missed.", "Band gap (PBE): none, so it is a metal. Its Fermi level lies about 1.0 eV above a gap of about 0.7 eV, with 10 electrons between them for every 67 atoms. The density of states at the Fermi level, averaged over about 0.1 eV, is 0.19 per eV per atom."]}, "run_times": {"this_calculation": ["The learned potential PET-MAD, first guess at the structure, which DFT may not use (67 atoms): 29 s on 4 vCPUs (Intel Xeon).", "VASP, PBE single point, 10 runs (67 atoms): from 9.1 min (6 k-points, spin-polarised, light settings) to 51 min (64 k-points) on 32 vCPUs, summing to 3.6 h.", "The learned potential PET-OMat, finite-difference Hessian to precondition DFT's relaxation, 3 runs (67 atoms): 29 to 36 s each on 4 vCPUs, summing to 95 s.", "VASP, PBE relaxation, 3 runs (67 atoms): from 71 min (12 k-points, 9 steps) to 2.2 h (24 k-points, 9 steps) on 32 vCPUs, summing to 5.5 h.", "VASP, PBE single point with band energies (67 atoms, 60 k-points, bands at 57 k-points): 3.1 h on 32 vCPUs (Intel Xeon).", "Together these used 393 vCPU-hours."]}}